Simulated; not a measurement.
{"formula": "Cs2KCoCl6", "space_group": "Immm", "property": "phonon spectrum", "method": {"name": "harmonic phonons by finite displacements in r²SCAN+U+rVV10", "program": "The DFT code for the forces and phonopy 4.13 for the interpolation, with our own scripts for the force constants and sums", "known_error": "In our tests of r²SCAN on magnetic insulators, mostly with a U, the highest optical frequency at Γ, without any longitudinal shift, was typically 1% from the measured one and at worst 35% (17 crystals), and the entropy, which lacks the spins' part, up to 22% too low (4)."}, "notes": ["The force constants are from frozen waves at 6 distinct wavevectors, on a superlattice that is at least 14 Å across.", "Its magnetic state has less symmetry than its space group, as has any distortion that comes with it, which can split modes, and where it makes two kinds of one named point, the softer is listed.", "The LO–TO splitting is from Born charges and ε∞ found by perturbation theory with PBEsol+U, on the crystal as relaxed in PBEsol+U, so the longitudinal modes and the highest frequency are less sure than the rest.", "The optical frequencies at Γ are without the shift of the longitudinal modes.", "The sums over the modes are given whether or not the crystal survives to each temperature, and leave out anharmonicity, thermal expansion and the spins' part.", "An instability between the calculated wavevectors could be missed, as could a weak one to a uniform strain.", "The Debye temperature is that of a Debye spectrum with the same mean frequency, and can lie far from the usual one, which rests on the sound waves.", "The dispersion's lines are in the reciprocal axes of the conventional cell, and run from Γ up to the wave that doubles the primitive cell. A point with * is interpolated, which is least sure for the lowest branches, and can make a real mode imaginary. At ζ = 0 the longitudinal modes have their shift for that direction. The moments make some equivalent directions unlike. Each line is only one of those, and its indices don't say which.", "Wavevectors q are in the reciprocal axes of the conventional cell.", "The remaining notes are on the crystal's structure and ground state.", "In our tests on five chlorides and bromides, the gap in r²SCAN with a U was up to 1.5 eV too narrow.", "r²SCAN+U+rVV10 can choose the wrong magnetic order, or give one to a crystal that really has none.", "With a U, an order of the d orbitals can distort a crystal far more than it really does."], "caution": "Some of these results are doubtful; see the notes after them.", "structure": {"cell": {"a": 7.448, "b": 7.493, "c": 10.633}, "sites": [["Cs", "4i", 0, 0, 0.2503], ["K", "2b", 0, 0.5, 0.5], ["Co", "2d", 0.5, 0, 0.5], ["Cl", "4j", 0.5, 0, 0.2754], ["Cl", "8n", 0.2223, 0.2764, 0]], "relaxed_in": "r²SCAN+U+rVV10 (U = 2.3 eV on Co)", "starting_structure": "a calculated one from the Alexandria database"}, "values": {"has_imaginary_modes": false, "highest_frequency_cm-1": 313, "optical_frequencies_at_gamma_cm-1": [27, 28, 32, 46, 46, 47, 56, 57, 58, 100, 102, 104, 130, 132, 132, 148, 152, 157, 193, 193, 196, 196, 211, 268, 275, 283, 299], "highest_longitudinal_frequency_at_gamma_cm-1": 313, "frequencies_at_zone_boundary_cm-1": {"q = (0, 0, 1)": [31, 35, 36, 42, 43, 44, 46, 47, 53, 56, 58, 58, 100, 105, 107, 133, 137, 140, 145, 149, 162, 191, 193, 194, 198, 232, 269, 274, 283, 298], "q = (1/2, 0, 1/2)": [32, 37, 38, 40, 40, 45, 48, 50, 52, 69, 70, 81, 101, 105, 108, 127, 128, 144, 150, 150, 159, 170, 175, 180, 217, 232, 260, 275, 302, 307], "q = (0, 1/2, 1/2)": [32, 34, 40, 40, 40, 45, 49, 50, 51, 70, 70, 81, 99, 107, 107, 127, 128, 144, 146, 153, 159, 173, 174, 179, 216, 232, 262, 265, 306, 308], "q = (1/2, 1/2, 0)": [34, 35, 36, 42, 42, 43, 47, 47, 53, 55, 56, 57, 104, 105, 105, 135, 137, 139, 146, 155, 155, 193, 194, 198, 207, 231, 267, 276, 284, 298]}, "dispersion_cm-1": {"(ζ, 0, 0)": {"ζ = 0": [0, 0, 0, 27, 28, 32, 46, 46, 47, 56, 57, 67, 102, 102, 104, 130, 132, 146, 148, 152, 157, 193, 193, 196, 197, 211, 268, 283, 299, 308], "ζ = 1/2*": [31, 32, 38, 41, 44, 45, 46, 47, 50, 55, 70, 80, 103, 105, 106, 128, 137, 140, 149, 150, 158, 170, 179, 196, 217, 221, 268, 275, 298, 305], "ζ = 1": [31, 35, 36, 42, 43, 44, 46, 47, 53, 56, 58, 58, 100, 105, 107, 133, 137, 140, 145, 149, 162, 191, 193, 194, 198, 232, 269, 274, 283, 298]}, "(0, ζ, 0)": {"ζ = 0": [0, 0, 0, 27, 28, 32, 46, 46, 47, 57, 58, 67, 100, 102, 104, 132, 132, 145, 148, 152, 157, 193, 194, 196, 196, 211, 268, 275, 299, 313], "ζ = 1/2*": [31, 32, 37, 39, 45, 45, 48, 48, 49, 54, 71, 80, 100, 106, 107, 128, 137, 140, 146, 153, 157, 174, 175, 196, 217, 221, 265, 268, 302, 306], "ζ = 1": [31, 35, 36, 42, 43, 44, 46, 47, 53, 56, 58, 58, 100, 105, 107, 133, 137, 140, 145, 149, 162, 191, 193, 194, 198, 232, 269, 274, 283, 298]}, "(0, 0, ζ)": {"ζ = 0": [0, 0, 0, 27, 28, 32, 46, 46, 47, 56, 58, 68, 100, 102, 104, 130, 132, 144, 148, 152, 157, 193, 193, 196, 196, 211, 275, 283, 297, 299], "ζ = 1/2*": [23, 23, 29, 38, 40, 44, 46, 46, 47, 54, 57, 85, 100, 104, 106, 130, 131, 134, 147, 151, 159, 180, 192, 193, 195, 232, 274, 283, 283, 302], "ζ = 1": [31, 35, 36, 42, 43, 44, 46, 47, 53, 56, 58, 58, 100, 105, 107, 133, 137, 140, 145, 149, 162, 191, 193, 194, 198, 232, 269, 274, 283, 298]}}, "density_of_states": {"bin_width_cm-1": 20, "percent_of_modes": [0, 11, 22, 6, 1, 9, 9, 11, 3, 7, 3, 3, 0, 6, 3, 4]}, "mean_frequency_cm-1": 129, "mean_frequency_by_element_cm-1": {"Cs": 46, "K": 149, "Co": 187, "Cl": 144}, "debye_temperature_of_the_mean_frequency_K": 247, "widest_gap_cm-1": 23, "branch_groups": [{"branches": 12, "range_cm-1": [0, 85], "kinetic_energy_percent": {"Cs": 50, "Cl": 43}}, {"branches": 3, "range_cm-1": [99, 108], "kinetic_energy_percent": {"Cl": 99}}, {"branches": 6, "range_cm-1": [127, 162], "kinetic_energy_percent": {"Cl": 68, "K": 31}}, {"branches": 5, "range_cm-1": [170, 237], "kinetic_energy_percent": {"Cl": 58, "Co": 26, "K": 15}}, {"branches": 4, "range_cm-1": [260, 313], "kinetic_energy_percent": {"Cl": 73, "Co": 24}}], "zero_point_energy_meV_per_atom": 24.0, "vibrational_free_energy_meV_per_atom": {"50 K": 22, "100 K": 15, "200 K": -14, "298 K": -53, "600 K": -219, "1000 K": -497}, "vibrational_entropy_J_per_K_mol_atoms": {"50 K": 9.1, "100 K": 19.6, "200 K": 34.0, "298 K": 43.4, "600 K": 60.4, "1000 K": 73.0}, "isochoric_heat_capacity_J_per_K_mol_atoms": {"50 K": 11.7, "100 K": 18.4, "200 K": 22.7, "298 K": 23.9, "600 K": 24.7, "1000 K": 24.8}, "isochoric_specific_heat_at_298_K_J_per_g_K": 0.414, "mean_on_site_force_constant_N_per_m": {"Cs": 18, "K": 57, "Co": 144, "Cl": 58}, "rms_displacement_along_one_axis_at_298_K_Å": {"Cs": 0.179, "K": 0.13, "Co": 0.119, "Cl": 0.2}, "rms_displacement_along_one_axis_at_0_K_Å": {"Cs": 0.055, "K": 0.058, "Co": 0.047, "Cl": 0.072}, "rms_displacement_by_axis_at_298_K_Å": {"Cs": {"a": 0.178, "b": 0.181, "c": 0.177}, "K": {"a": 0.13, "b": 0.131, "c": 0.13}, "Co": {"a": 0.12, "b": 0.119, "c": 0.118}, "Cl": {"a": 0.2, "b": 0.204, "c": 0.197}}}, "ground_state": {"method": "r²SCAN+U+rVV10", "program": "dft", "energy_above_hull_meV_per_atom": 44, "magnetic_order": "antiferromagnetic"}, "notes_on_the_results": {"notes": ["The zone's boundary is listed only where a wave doubles the cell. The softest mode there has 100% of its kinetic energy on Cl. Cl moves furthest.", "The forces are those of its calculated antiferromagnetic order at 0 K.", "Its d or f orbitals are ordered, and how its modes split depends on which of their states the search found.", "The remaining notes are on the crystal's structure and ground state.", "The crystal's structure is within 0.1 Å of space group Fm-3m.", "The crystal's relaxation began in space group Fm-3m with 10 atoms in the primitive cell, and didn't keep that symmetry."]}, "run_times": {"this_property": ["r²SCAN+U+rVV10 single point, 85 runs (spin-polarised): from 2.0 min (20 atoms, 64 k-points) to 25 min (40 atoms, 32 k-points) on 16 vCPUs, summing to 12 h.", "PBEsol+U single point, 4 runs (20 atoms, spin-polarised): from 12 s (15 k-points, light settings) to 3.1 min (18 k-points) on 4 vCPUs, summing to 4.0 min.", "PBEsol+U single point (20 atoms, 120 k-points, spin-polarised): 22 s on 16 vCPUs (AMD EPYC).", "PBEsol+U search for the lowest filling of the orbitals, 2 runs (20 atoms, 4 k-points, spin-polarised, light settings): 5 to 90 s each on 4 vCPUs (AMD EPYC).", "PBEsol+U relaxation, 2 runs (20 atoms, spin-polarised): 24 s (64 k-points, 2 steps) and 50 s (32 k-points, 7 steps) on 16 vCPUs (AMD EPYC).", "PBEsol+U single point with band energies, 2 runs (20 atoms, 64 k-points, spin-polarised): 26 s (bands at 65 k-points) and 78 s (bands at 80 k-points) on 16 vCPUs.", "PBEsol+U DFPT permittivity and Born charges with their ground state (20 atoms, 50 k-points, 72-point k-mesh for the field's response in a reduced basis, spin-polarised): 12 min on 16 vCPUs (AMD EPYC).", "phonopy, phonon spectrum and thermal properties from given force constants (10 atoms): 3 s on 4 vCPUs (Intel Xeon).", "phonopy, phonon density of states from given force constants (10 atoms): 2 s on 4 vCPUs (Intel Xeon).", "phonopy, phonon dispersion from given force constants (10 atoms): 1 s on 4 vCPUs (Intel Xeon).", "Together these used 204 vCPU-hours."]}}